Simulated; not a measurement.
{"formula": "Rh2AuGa2", "space_group": "P4/mbm", "property": "Bader charges", "method": {"name": "r²SCAN, with Bader's analysis of the density", "program": "our DFT code", "known_error": "In our tests on over 100 crystals, our DFT code's and VASP's mean charges of an element differed by 0.01 e in the median, and by about 0.3 e at most, in perchlorates, where our DFT code's match a calculation with all the electrons."}, "notes": ["A Bader charge is not an oxidation state: in a salt it's usually smaller, and in an alloy it also counts how the atoms share the space.", "Our own script averages the atoms' charges, and gives any maximum of the density on a bond between two like atoms of a non-metal or metalloid to those atoms.", "Electrons between the atoms, as in an electride, count as an atom's unless the density has a maximum there.", "The values leave out spin–orbit coupling."], "values": {"mean_charges_e": {"Rh": -0.49, "Au": -0.27, "Ga": 0.62}, "mean_basin_volumes_Å3": {"Rh": 16.4, "Au": 18.9, "Ga": 11.1}}, "structure": {"cell": {"a": 7.124, "c": 2.908}, "sites": [["Rh", "4g", 0.1513, 0.6513, 0], ["Au", "2b", 0, 0, 0.5], ["Ga", "4h", 0.3559, 0.8559, 0.5]], "relaxed_in": "r²SCAN", "starting_structure": "a calculated one from the Alexandria database"}, "ground_state": {"method": "r²SCAN", "program": "our DFT code", "energy_above_hull_meV_per_atom": 106, "magnetic_order": "none"}, "run_times": {"this_property": ["Our DFT code, r²SCAN single point with Bader charges (10 atoms, 576 k-points): 73 s on 4 vCPUs (Intel Xeon)."]}}